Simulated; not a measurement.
{"formula": "SrCa2ZnN", "space_group": "P4/mmm", "property": "plasma frequency and Fermi velocity", "method": {"name": "r²SCAN+rVV10", "program": "The DFT code and BoltzTraP2 26.3.1", "known_error": "In our tests on 28 metals, its plasma frequencies missed the measured ones by 13% in the median and were mostly too high, most of all in the magnets Fe and FeSn, at 1.7 and 2.6 times the measured."}, "notes": ["BoltzTraP2 interpolated the bands from 219 irreducible k-points. The sums over the Fermi surface are at 300 K, without spin–orbit coupling. The plasma frequency is Drude's, unscreened. All electrons are taken to have one mean free path λ, which isn't calculated. Correlations that make electrons heavier are left out.", "These are the figures of the magnetic order that is given, and can change much with that order."], "caution": "Some of these results are doubtful; see the notes after them.", "structure": {"cell": {"a": 4.875, "c": 5.2}, "sites": [["Sr", "1a", 0, 0, 0], ["Ca", "2e", 0, 0.5, 0.5], ["Zn", "1c", 0.5, 0.5, 0], ["N", "1b", 0, 0, 0.5]], "relaxed_in": "r²SCAN+rVV10", "starting_structure": "a calculated one from the Alexandria database"}, "values": {"plasma_frequency_eV": 0.26, "rms_fermi_velocity_1e5_m_per_s": 1.35, "resistivity_times_mean_free_path_1e-16_ohm_m2": null, "lowest_plasma_frequency_eV": 0.2, "highest_plasma_frequency_eV": 0.34, "resistivity_times_mean_free_path_along_best_axis_1e-16_ohm_m2": 661, "resistivity_times_mean_free_path_along_worst_axis_1e-16_ohm_m2": null}, "ground_state": {"method": "r²SCAN+rVV10", "program": "dft", "energy_above_hull_meV_per_atom": 85, "magnetic_order": "antiferromagnetic"}, "notes_on_the_results": {"notes": ["The plasma frequency is 0.20 eV in the ab plane and 0.34 along c, with a root mean square of 0.26. On their own k-mesh, these sums have 0.034 states per eV and atom at the Fermi level.", "The resistivity times λ is 1700 × 10⁻¹⁶ Ω m² in the ab plane and 661 along c, with a harmonic mean of 1100. A product of over 999 isn't given as a value, since it is only rough, and the k-mesh's noise can make it far too low.", "A plasma frequency under 0.2 eV may be mostly the k-mesh's noise.", "In this method it has few carriers, whose number rests on a slight overlap of the bands, so these figures are only rough.", "The remaining notes are on the crystal's structure and ground state.", "Only some starts reach its moments, and DFT often gives such a metal moments that the real one lacks, so this one's may not be real.", "The ground state's bands, in r²SCAN+rVV10, touch or overlap only slightly, and that functional can close a real gap."]}, "run_times": {"this_property": ["r²SCAN+rVV10 single point with band energies, 5 runs (10 atoms, 7×7×7 k-mesh, spin-polarised): from 22 s (bands at 40 k-points) to 64 s (bands at 320 k-points) on 16 vCPUs (Intel Xeon), summing to 3.1 min.", "BoltzTraP2, band interpolation and Boltzmann transport, 3 runs (10 atoms, 10 bands): from 4 s (219 irreducible k-points) to 5 s (84 irreducible k-points) on 4 vCPUs (AMD EPYC), summing to 14 s.", "Together these used 51 vCPU-minutes."]}}